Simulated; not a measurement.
{"formula": "HfAs", "space_group": "P6_3/mmc", "property": "Bader charges", "method": {"name": "r²SCAN, with Bader's analysis of the density", "program": "our DFT code", "known_error": "In our tests on over 100 crystals, our DFT code's and VASP's mean charges of an element differed by 0.01 e in the median, and by about 0.3 e at most, in perchlorates, where our DFT code's match a calculation with all the electrons."}, "notes": ["Sites are numbered by element in the order of the structure's list, and are given only where an element's atoms differ by 0.05 e or more.", "A Bader charge is not an oxidation state: in a salt it's usually smaller, and in an alloy it also counts how the atoms share the space.", "Our own script averages the atoms' charges, and gives any maximum of the density on a bond between two like atoms of a non-metal or metalloid to those atoms.", "Electrons between the atoms, as in an electride, count as an atom's unless the density has a maximum there.", "The values leave out spin–orbit coupling."], "caution": "The crystal's structure or ground state is in some doubt; see the notes after the results.", "structure": {"cell": {"a": 3.793, "c": 12.684}, "sites": [["Hf", "4f", "1/3", "2/3", 0.6171], ["As", "2a", 0, 0, 0], ["As", "2c", "1/3", "2/3", 0.25]], "relaxed_in": "r²SCAN", "starting_structure": "a calculated one from the Materials Project"}, "values": {"mean_charges_e": {"Hf": 1.69, "As": -1.69}, "charges_of_unlike_sites_e": {"As1": -1.81, "As2": -1.57}, "mean_basin_volumes_Å3": {"Hf": 14.2, "As": 25.3}}, "ground_state": {"method": "r²SCAN", "program": "our DFT code", "energy_above_hull_meV_per_atom": 0, "magnetic_order": "none"}, "notes_on_the_results": {"notes": ["The remaining notes are on the crystal's structure and ground state.", "Only estimates put some other structures of this formula higher, so one may still be lower. They rest partly on a stored DFT result in our DFT code's r²SCAN+rVV10, shifted by a fit to the scale of our DFT code's r²SCAN, and partly on a structure that a learned potential relaxed, and DFT didn't."]}, "run_times": {"this_property": ["Our DFT code, r²SCAN single point with Bader charges (8 atoms, 676 k-points): 19 s on 4 vCPUs (AMD EPYC)."]}}